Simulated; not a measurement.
{"formula": "Re2O5(SO4)2", "space_group": "Pba2", "property": "refractive index and optical absorption", "method": {"name": "r²SCAN+rVV10 by independent particles, moved to HSE06's gap, without excitons, local fields, phonons or spin–orbit coupling", "program": "dft", "known_error": "In our tests on 54 crystals with direct gaps over 1.2 eV, it missed the refractive index measured below the gap by 3% on average, while Abbe numbers were about a quarter too high, and absorption near the edge was often only half the measured."}, "notes": ["Local fields would lower the index and the absorption most for light polarised perpendicular to its layers. In our tests on four layered semiconductors, that index less the one within the layers was 0.2 to 0.6 too high, so a large birefringence may be half the real one, and a small one many times too small or of the wrong sign. If p, d or f levels of Re form a band edge, spin–orbit coupling mixes them, which can brighten a weak or forbidden transition, though not one that parity forbids.", "The onsets share the error of HSE06's gap. In our tests on 25 oxides of early transition metals to which it gave 2 to 4 eV, HSE06 missed the measured gap, mostly an edge of absorption, by 0.4 eV on average, and was usually too wide.", "Coordinates of k are in the reciprocal axes of the conventional cell.", "The remaining notes are on the crystal's structure and ground state.", "The gap in r²SCAN+rVV10 is typically 20 to 30% too narrow, by our tests.", "With spin–orbit coupling a gap in r²SCAN+rVV10 is usually too narrow, so it needn't be nearer the real one than the gap without."], "caution": "Some of these results are doubtful; see the notes after them.", "values": {"refractive_index_at_long_wavelengths": 1.94, "electronic_permittivity": 3.78, "refractive_index_at_589_nm": 2.01, "refractive_index_at_589_nm_by_polarisation": {"along a": 2.02, "along b": 2.07, "along c": 1.93}, "birefringence_at_long_wavelengths": 0.123, "birefringence_at_589_nm": 0.142, "abbe_number": 20, "onset_of_direct_absorption_at_1_per_μm_eV": 3.99, "onset_above_band_gap_eV": 0.01, "onset_of_direct_absorption_at_10_per_μm_eV": 4.1, "direct_absorption_at_589_nm_per_μm": 0, "efficiency_of_an_ideal_solar_cell_0.5_μm_thick_by_direct_absorption_percent": 0.0}, "structure": {"cell": {"a": 8.336, "b": 9.63, "c": 5.871}, "sites": [["Re", "4c", 0.1794, 0.1073, 0], ["S", "4c", 0.1358, 0.8244, 0.3337], ["O", "2a", 0, 0, 0.9217], ["O", "4c", 0.0375, 0.1463, 0.3068], ["O", "4c", 0.1101, 0.258, 0.8959], ["O", "4c", 0.159, 0.6868, 0.1973], ["O", "4c", 0.1808, 0.8062, 0.5639], ["O", "4c", 0.1929, 0.5506, 0.7995], ["O", "4c", 0.2328, 0.9294, 0.2096]], "relaxed_in": "r²SCAN+rVV10", "starting_structure": "a measured one from the Crystallography Open Database"}, "ground_state": {"method": "r²SCAN+rVV10", "program": "dft", "energy_above_hull_meV_per_atom": 0, "magnetic_order": "none"}, "notes_on_the_results": {"notes": ["Every transition is moved up by 1.12 eV, which makes the least direct gap 3.99 eV, as in HSE06. That is also its band gap, to within 0.02 eV.", "The transition across r²SCAN+rVV10's least direct gap, at a point near k = (0.35, 0, 0), is weak: its Kane energy 2|p|²/m is 0.10 eV, as a mean over polarisations (0.00 along a, 0.25 along b and 0.03 along c). That is summed over the 2 transitions within about 0.03 eV of the lowest. The first transition at that point whose mean Kane energy is 1 eV or more lies 1.20 eV higher.", "The polarisations' onsets lie close together: their spread, from where one reaches 1 per μm to where all do, is 0.08 eV.", "Up to 11 eV, the mean ε₂, smoothed by 0.1 eV, has 5 peaks, of which the lowest in energy and the most prominent are 2.3 at 4.3 eV, 7.0 at 5.2 eV, 6.3 at 6.2 eV and 3.6 at 9.2 eV.", "Spin–orbit coupling, which is left out, narrows the least direct gap by 0.15 eV, and may move the onsets by as much."]}, "run_times": {"this_property": ["HSE06 single point with band energies (34 atoms, 24 k-points, bands at 5 k-points): 77 s on 16 vCPUs (AMD EPYC).", "r²SCAN+rVV10 single point with independent-particle optics, 2 runs (34 atoms, 54 k-points): 41 s (1 k-point for the optics, 73 empty bands) and 4.2 min (121 empty bands, k·p interpolation between the k-points) on 16 vCPUs (AMD EPYC).", "Together these used 99 vCPU-minutes."]}}